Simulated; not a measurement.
{"formula": "Rb4Pt2AsP", "space_group": "Amm2", "property": "Bader charges", "method": {"name": "r²SCAN+rVV10, with Bader's analysis of the density", "program": "our DFT code", "known_error": "In our tests on over 100 crystals, our DFT code's and VASP's mean charges of an element differed by 0.01 e in the median, and by about 0.3 e at most, in perchlorates, where our DFT code's match a calculation with all the electrons."}, "notes": ["A Bader charge is not an oxidation state: in a salt it's usually smaller, and in an alloy it also counts how the atoms share the space.", "Our own script averages the atoms' charges, and gives any maximum of the density on a bond between two like atoms of a non-metal or metalloid to those atoms.", "Electrons between the atoms, as in an electride, count as an atom's unless the density has a maximum there.", "The values leave out spin–orbit coupling.", "The remaining notes are on the crystal's structure and ground state.", "r²SCAN+rVV10 can give a metal moments that are too large, or that the real one lacks, and can choose the wrong order."], "caution": "The crystal's structure or ground state is in some doubt; see the notes after the results.", "structure": {"cell": {"a": 5.763, "b": 10.205, "c": 7.8}, "sites": [["Rb", "4d", 0, 0.1709, 0], ["Rb", "4e", 0.5, 0.1731, 0.2991], ["Pt", "4c", 0.2479, 0, 0.6571], ["As", "2a", 0, 0, 0.4009], ["P", "2b", 0.5, 0, 0.8846]], "relaxed_in": "r²SCAN+rVV10", "starting_structure": "a calculated one from the Open Quantum Materials Database"}, "values": {"mean_charges_e": {"Rb": 0.73, "Pt": -0.64, "As": -0.9, "P": -0.74}, "mean_basin_volumes_Å3": {"Rb": 26.7, "Pt": 29.8, "As": 32.9, "P": 29.9}}, "ground_state": {"method": "r²SCAN+rVV10", "program": "our DFT code", "energy_above_hull_meV_per_atom": 15, "magnetic_order": "antiferromagnetic", "kind_of_order_is_decided_in_this_method": false}, "notes_on_the_results": {"notes": ["The remaining notes are on the crystal's structure and ground state.", "The magnetic order is undecided, since the lowest states are too close to rank with confidence.", "Spin–orbit coupling takes the ground state's density of states at the Fermi level from 0.19 to 0.25 per eV per atom."]}, "run_times": {"this_property": ["Our DFT code, r²SCAN+rVV10 single point with Bader charges (16 atoms, 210 k-points, spin-polarised): 94 s on 16 vCPUs (Intel Xeon)."]}}